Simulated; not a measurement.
{"formula": "Sn4GeS5", "space_group": "I4", "property": "relaxed structure and formation energy", "method": {"name": "r²SCAN", "program": "dft", "known_error": "On compounds other than oxides and halides in our tests, it missed measured formation enthalpies by 0.06 eV per atom and volumes by 1.6% on average. Its competing phases and elements may have used any of our builds. Put on one zero, their energies agreed within 0.13 meV per atom in nine of ten, but about one magnetic run in fifty ended in another state."}, "notes": ["DFT took every step of the relaxation. No distortion of lower symmetry was looked for, except any that an order of spins or orbitals brings, so the crystal may be unstable against one.", "The values with spin–orbit coupling rest on a further run, with no atom moved. All the others leave it out.", "The hull is built from a list of measured and predicted phases of these elements, in the same method. Most of those were relaxed by a learned potential and then loosely by DFT, which in a few left the potential's cell as it was.", "A label such as S1 counts that element's sites, in the structure's order.", "The formation energy is relative to grey Sn, diamond Ge and orthorhombic S₈.", "Our list of phases has no other structure of this formula, so none was compared."], "caution": "Some of these results are doubtful; see the notes after them.", "values": {"formation_energy_eV_per_atom": -0.34, "energy_above_hull_meV_per_atom": 113, "cohesive_energy_eV_per_atom": 3.51, "band_gap_eV": 0.59, "gap_is_direct": false, "least_direct_gap_eV": 0.62, "density_g_per_cm3": 4.86, "volume_Å3_per_atom": 24.19, "magnetic_order": "none", "formation_energy_with_spin_orbit_eV_per_atom": -0.33, "band_gap_with_spin_orbit_eV": 0.5, "least_direct_gap_with_spin_orbit_eV": 0.53, "dimensions_of_bonding": 3, "is_polar": true, "nearest_neighbours_Å": {"Ge–S": 2.46, "Sn–S": 2.7}, "neighbours": {"Sn": "6 S at 2.70 to 3.13 Å [SnS₆ octahedron, uneven bonds, angles 80 to 97°]", "Ge": "5 S (1 at 2.46 and 4 at 2.77 Å) [GeS₅ square pyramid]", "S1": "1 Ge at 2.46 Å and 4 Sn at 2.92 Å", "S2": "5 Sn at 2.70 to 3.13 Å and 1 Ge at 2.77 Å"}, "lowest_mixture_of_other_formulas": [{"formula": "SnS", "space_group": "Pnma", "share_of_atoms": 0.7, "formation_energy_eV_per_atom": -0.488, "structure_is_from": "the Materials Project"}, {"formula": "SnGeS3", "space_group": "P2_1/c", "share_of_atoms": 0.25, "formation_energy_eV_per_atom": -0.446, "structure_is_from": "the Materials Project"}, {"formula": "Ge", "share_of_atoms": 0.05}], "energy_above_that_mixture_meV_per_atom": 113}, "structure": {"cell": {"a": 9.12, "c": 5.817}, "sites": [["Sn", "8c", 0.1066, 0.2988, 0], ["Ge", "2a", 0, 0, 0.4872], ["S", "2a", 0, 0, 0.0646], ["S", "8c", 0.104, 0.2838, 0.5368]], "relaxed_in": "r²SCAN", "before_relaxation": {"source": "a calculated one from the Alexandria database", "space_group": "I4", "cell": {"a": 9.13, "c": 5.833}, "sites": [["Sn", "8c", 0.1033, 0.3, 0], ["Ge", "2a", 0, 0, 0.4792], ["S", "2a", 0, 0, 0.0559], ["S", "8c", 0.0996, 0.2893, 0.5227]]}}, "notes_on_the_results": {"notes": ["With a gap as narrow as this crystal's, r²SCAN can put the wrong valley lowest, as it does in Ge.", "Through its 6 S, Sn shares edges with 9 Sn and 2 Ge, and corners with 5 Sn (Sn–S–Sn 165 to 175°) and 2 Ge. Through its 5 S, Ge shares edges with 8 Sn, and corners with 8 Sn.", "No moments survive from a start with parallel spins.", "The band gap is indirect, from the zone-boundary point k = (0.5, 0, 0.5) to a point near k = (0.39, 0.02, 0.47). At their nearest, the two edges' k-points lie 0.09 Å⁻¹ apart. The least direct gap lies at a point near k = (0.45, 0.03, 0.45). Here k is in the reciprocal axes of the conventional cell.", "At its size, the gap in r²SCAN is typically 20 to 40% too narrow, by our tests, and can be under half the real one."]}, "run_times": {"relaxation_and_ground_state": ["The learned potential PET-MAD, first guess at the structure, which DFT may not use (10 atoms): 15 s on 4 vCPUs (AMD EPYC).", "r²SCAN single point, 3 runs (10 atoms, 45 k-points): from 6 s to 13 s (spin-polarised) on 4 vCPUs (AMD EPYC), summing to 30 s.", "r²SCAN relaxation, 3 runs (10 atoms): from 8 s (160 k-points, 2 steps) to 26 s (160 k-points, 7 steps) on 16 vCPUs, summing to 50 s.", "r²SCAN relaxation, 3 runs (10 atoms, 45 k-points): from 20 s to 22 s (both of those: 5 steps) on 4 vCPUs (AMD EPYC), summing to 63 s.", "r²SCAN single point with band energies (10 atoms, 96 k-points, bands at 92 k-points): 15 s on 16 vCPUs (AMD EPYC).", "r²SCAN single point with band energies, 3 runs (10 atoms, 96 k-points): from 18 s (bands at 34 k-points) to 26 s (bands at 67 k-points) on 4 vCPUs (AMD EPYC), summing to 64 s.", "r²SCAN+SOC single point with band energies (10 atoms, 45 k-points, bands at 10 k-points): 12 s on 16 vCPUs (AMD EPYC).", "Together these used 32 vCPU-minutes."]}}